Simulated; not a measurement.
{"step": "SiH3CH3* → CH3* + SiH3*", "covered_by": "PF3*, 5 in the cell, or 4.0 a nm²", "face": "tetragonal MoSi₂(112)", "about": "Part of a network of reactions for the thermal atomic layer deposition of MoSi2 on itself. The slab was cut from the crystal at rev-vdW-DF2's lattice (a = 3.215, c = 7.867 Å), and is 8.3 Å thick, with its lowest 57% of atoms held and Si outermost. In rev-vdW-DF2 it had the lowest surface energy of 19 endings of 9 low-index faces that aren't polar, each in its smallest cell, at chemical potentials midway between those of the film's equilibria with its two neighbouring solids. In rev-vdW-DF2's tests of this slab with Cl, CO and an adatom, a finer k-mesh than the energies' moved an energy of adsorption by up to 0.02 eV (1.8%), a wider cell (where the site was the same) by 0.03 eV (2.3%), and more held layers by 0.09 eV (7.4%), where the percentages are of those energies' mean size. Its outer atoms shift off their symmetric places, in patterns that lie within 0.02 eV a cell of one another. The film is taken to be this form of the crystal, though it may grow in another, or be amorphous.", "method": "Plane-wave PAW DFT in our DFT code. rev-vdW-DF2 made the structures and vibrations, from starts that learned potentials proposed, and r²SCAN+rVV10, optB88-vdW and RPBE are single points on those structures. optB88-vdW is close kin to rev-vdW-DF2, so their agreement shows little. RPBE has no dispersion, so it binds large fragments too weakly, to the slab and to each other. A star marks what is adsorbed. Energies are electronic, with no zero-point energy unless they say so. PET-MAD ran with D3 dispersion. The slab is Mo24Si60, with its lowest 48 atoms held, in a cell of 1.24 nm² by 27.5 Å, with a dipole correction. Its k-mesh is 2×2 shifted for structures and 3×3 for energies, which are extrapolated from a Gaussian smearing of 0.2 eV. Each energy had a search for lower electronic states. rev-vdW-DF2's also tested for a magnet, and the other methods have spin only where it found one. In a bond or a structure the slab's atoms are marked (s) and the layer's (l), and z is from the slab's highest atom under the layer alone. Atoms count as bonded within 1.22 times the sum of their covalent radii plus 0.1 Å, and hollows of different stacking aren't told apart. Wavenumbers are with the slab held still, so by the reduced mass the stretch of a bond to one of its atoms is too low, by up to about half where that atom is much the lighter. The layer is held still too, so the stretch of a heavy atom's bond to one of its light atoms can be several times too low. The layer's copies are spectators, and whatever the equation names is added to them. Every structure has that same count, which stay whole on the slab but are arranged anew, and its energy is taken against the layer alone, as its own search arranged it, which needn't be the lowest way. What is added can squeeze the spectators into the rest of a small cell, which can cost more than on a wide face at this coverage. Only a metal atom that is added, bare or in a complex, may bond to spectators, and not if one of its ligands is their like. Any other bond to one counts as another species, and so as another step. Whether such a layer would form, or last at a process's temperature, isn't tested here. Each reactant and product is at its lowest found, in a cell of its own with the whole layer. But SiH3CH3* was sought by landing the free molecule, so a lower form may lie behind a barrier. A path may pass through such a form, and the values still count from the given one.", "the_layer_alone_in_rev-vdW-DF2": {"copies_by_their_bonds": {"P to 1 Si": 3, "P to 1 Mo and 1 Si": 2}}, "search": "The learned potential PET-MAD began 18 scans and 40 guesses with the bonds half made, tried tops in 112 further arrangements of the spectators, and refined the lowest. A further search put DFT's top on the clean face among the spectators. DFT tried only the lowest few paths, and a lower one may exist. Moves between sites, of the spectators too, are taken to be faster than the step.", "known_errors": ["Against 15 barriers of small molecules on Ru, Rh, Ir and NiAl, derived from measurements (three are those of functionals that match molecular beams, one of them RPBE), the mean absolute error was 0.41 eV (46% of the mean size) in rev-vdW-DF2, 0.50 (55%) in r²SCAN+rVV10, 0.35 (39%) in optB88-vdW and 0.16 (18%) in RPBE. On average rev-vdW-DF2 put the 7 from the gas 0.56 eV (77%) too low, the 5 splittings on the surface 0.29 eV (31%) too low and the 3 recombinations 0.28 eV (22%) too high. In rev-vdW-DF2, 29 differences between them of over 0.2 eV (0.87 on average) were 58% off, and 86% had the right sign. So rev-vdW-DF2 missed our pass mark (0.2 eV and 25%, with differences under 50% off and 85% right in sign). RPBE met it. Trends between faces are barely tested. No measured case had a halogen, a precursor or a large ligand, or was on Mo or a silicide.", "That check is of clean faces. Among spectators only two values were checked, water's binding among O on Ru and CO's barrier to burning among O on Rh (with 0.44 of a layer, against the measured 0.5), and the mean absolute error was 0.18 eV (20% of the mean size) in rev-vdW-DF2, 0.33 (37%) in r²SCAN+rVV10, 0.18 (21%) in optB88-vdW and 0.27 (30%) in RPBE. These are too few for a pass.", "A lower arrangement may exist. A fragment that is no step's reactant has seldom had such a start.", "Of 161 random states and tops on covered faces, a search twice as long from another seed found one lower by over 0.1 eV for 29 (18%), by 1.12 eV at most, and only a higher one for 25. It found one for 1 of the 2 that had none.", "In 14 random cases with no spin in the narrower cells, VASP's r²SCAN+rVV10 gave the saddles' heights over their two ends within 0.008 eV of this program's on average (1.0% of their mean size), and 0.04 eV at worst."], "outcome": "On the lowest proposed path DFT couldn't converge this step's saddle, so the barrier is only an estimate, which may be too high or too low. The top is no stationary point: DFT relaxed it with its reacting coordinates held where PET-MAD's path was highest, and with springs on any other bond within the adsorbate that was about to part. ", "top_above_the_reactants_eV": {"clean": {"rev-vdW-DF2": 1.24, "r²SCAN+rVV10": 1.25, "optB88-vdW": 1.35, "RPBE": 1.48}}, "top_above_the_free_molecule_eV": {"clean": {"rev-vdW-DF2": 0.93, "r²SCAN+rVV10": 0.93, "optB88-vdW": 0.97, "RPBE": 1.62}}, "top_above_the_products_eV": {"clean": {"rev-vdW-DF2": 2.34, "r²SCAN+rVV10": 2.49, "optB88-vdW": 2.43, "RPBE": 2.56}}, "reaction_energy_eV": {"covered": {"rev-vdW-DF2": -1.05, "r²SCAN+rVV10": -1.28, "optB88-vdW": -1.03, "RPBE": -0.82, "range": "0.46 eV, 44% of their mean size (0.25 eV without RPBE)", "signs": "agree"}, "clean": {"rev-vdW-DF2": -1.09, "r²SCAN+rVV10": -1.25, "optB88-vdW": -1.08, "RPBE": -1.08}}, "in_rev-vdW-DF2": {"apart": {"SiH3CH3*": "H to 1 Si", "CH3*": "C to 1 Si", "SiH3*": "Si to 1 Si"}, "at_the_top": {"bonds_to_the_slab_Å": {"C1–Si(s)": [2.06]}, "own_bonds_Å": {"C1–H2": 1.11, "C1–H3": 1.1, "C1–H4": 1.09, "C1–Si5": 2.26, "Si5–H6": 1.5, "Si5–H7": 1.49, "Si5–H8": 1.5}, "bader_charge_e": -0.07, "bader_charges_e": {"C1": -0.75, "H2": 0.07, "H3": 0.09, "H4": 0.1, "Si5": 2.32, "H6": -0.65, "H7": -0.61}, "work_function_eV": {"the_layer_alone": 4.44, "with_it": 4.41}, "wavenumbers_cm-1": "423i 75 121 158 207 305 321 338 477 568 718 797 892 911 979 1005 1233 1351 2087 2106 2183 2837 3001 3124", "to_the_nearest_spectators_Å": ["C1–F(l) 2.78", "H8–P(l) 2.84", "Si5–F(l) 3.44"], "structure_Å": "C1 0.00 0.00 1.78; H2 -0.65 0.88 1.61; H3 1.05 -0.01 1.44; H4 -0.25 -0.64 2.62; Si5 0.78 1.81 2.88; H6 0.06 1.25 4.07; H7 2.22 1.84 3.27; H8 0.05 3.08 2.57; Si(s) -0.57 -0.54 -0.12; F(l) -2.73 -0.46 2.10; P(l) -1.40 5.50 2.85; F(l) 2.21 4.83 2.08"}}, "notes": ["SiH3CH3* is bound differently on the clean face (no bond to the slab), so the two faces' values are of unlike states.", "The two faces' tops are bound in unlike ways, so their difference includes a change of path.", "In RPBE the reactant lies above the free molecule at this structure, so barriers and rates from that state mean little there."], "doubts": ["Some of these results are doubtful; see the notes after them."], "notes_on_the_results": {"doubts": ["SiH3CH3*, with the layer, moves an atom of the slab by about 1.22 Å, so it doesn't simply lie on the face as that was cut.", "CH3*, with the layer, moves an atom of the slab by about 0.87 Å, so it doesn't simply lie on the face as that was cut.", "In rev-vdW-DF2 2 of 4 starts of CH3* didn't stay as they were. The lowest of those bonded to a spectator, or changed or pushed off one, 0.14 eV above the given state.", "SiH3*, with the layer, moves an atom of the slab by about 1.31 Å, so it doesn't simply lie on the face as that was cut.", "In rev-vdW-DF2 2 of 5 starts of SiH3* didn't stay as they were. The lowest of those bonded to a spectator, or changed or pushed off one, 0.05 eV below the given state, which may be short-lived.", "The clean face's top moves distant atoms of the slab by up to 0.45 Å, so its energy may include a change of the face itself."]}, "run_times": ["a search for a fragment's layers with the learned potential PET-MAD (112 atoms): 2,084 s on 16 vCPUs (AMD EPYC).", "anneals by molecular dynamics, and relaxations with a learned potential, and not DFT (104 atoms): 115 s on one shared H100.", "relaxations with a learned potential, and not DFT (104 atoms): 2 s on one shared H100.", "rev-vdW-DF2 relaxation of a slab in our DFT code, 5 runs (104 atoms): 179 to 426 s each on 16 vCPUs (AMD EPYC).", "rev-vdW-DF2 single point on a slab in our DFT code, with a search for lower electronic states, 4 runs (104 to 112 atoms): 51 to 736 s each on 16 vCPUs (AMD EPYC, Intel Xeon).", "a search for a fragment's poses with the learned potential PET-MAD (92 atoms): 334 s on 16 vCPUs (AMD EPYC).", "a search for a step's saddles with the learned potential PET-MAD, 3 runs (92 to 112 atoms): 2,415 to 3,000 s each on 16 vCPUs (AMD EPYC).", "a search for a fragment's poses among spectators with the learned potential PET-MAD (112 atoms): 562 s on 16 vCPUs (AMD EPYC).", "rev-vdW-DF2 search for a saddle and its ends in our DFT code, with the learned potential PET-MAD choosing the steps, 2 runs (112 atoms): 301 to 4,068 s each on 16 vCPUs (AMD EPYC, Intel Xeon).", "r²SCAN+rVV10 single point on a slab in our DFT code, with a search for lower electronic states, 2 runs (104 to 112 atoms): 317 to 345 s each on 16 vCPUs (Intel Xeon).", "optB88-vdW single point on a slab in our DFT code, with a search for lower electronic states, 2 runs (104 to 112 atoms): 53 to 58 s each on 16 vCPUs (AMD EPYC).", "RPBE single point on a slab in our DFT code, with a search for lower electronic states, 2 runs (104 to 112 atoms): 38 to 65 s each on 16 vCPUs (AMD EPYC, Intel Xeon).", "rev-vdW-DF2 force constants of an adsorbate by finite differences in our DFT code, 2 runs (112 atoms): 379 to 391 s each on 16 vCPUs (AMD EPYC, Intel Xeon)."]}